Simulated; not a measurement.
{"formula": "K2UPu2Se6", "space_group": "C2/m", "property": "effective masses", "method": {"name": "r²SCAN+rVV10 without spin–orbit coupling or phonons, as the bare bands' conductivity masses, averaged over each edge's carriers at 300 K", "program": "The DFT code and BoltzTraP2 26.3.1", "known_error": "We have no test on magnets or on bands as narrow as its electrons', whose masses depend strongly on the functional, and whose real carriers often hop as small polarons."}, "notes": ["A carrier's mass is the harmonic mean over directions.", "The distance to the next band is the least at one k-point, among the states within 0.1 eV of the edge.", "A density-of-states mass is that of one band with both spins which would hold as many carriers.", "The moments are held in their order, which a real crystal may have lost at 300 K. Another order, even of nearly the same energy, can halve or double a heavy mass.", "Values are capped at 50 mₑ. A heavier mass is only rough, and the interpolation's noise can make it far too light.", "In reality an actinide's 5f bands are much changed by spin–orbit coupling and by correlation, which are left out, so the figures for any edge that is made of them are only a rough guide.", "Coordinates of k are in the reciprocal axes of the conventional cell.", "The remaining notes are on the crystal's structure and ground state.", "A partly filled 5f shell has several states in r²SCAN, and a calculation can end in one that is up to 0.1 eV per atom above the lowest, with another gap and another ranking of the magnetic orders.", "The ground state's moments on uranium and plutonium are the spins alone, without the orbital moments that spin–orbit coupling brings. The real moments on uranium and plutonium, and their order, may be quite different, or they may vanish.", "r²SCAN puts the filled 5f levels of uranium and plutonium too high and the empty ones too low, so the real gap may be much wider than r²SCAN's.", "The ground state's two gaps alone don't show whether spin–orbit coupling has inverted the bands.", "r²SCAN+rVV10 can choose the wrong magnetic order, or give one to a crystal that really has none."], "caution": "Some of these results are doubtful; see the notes after them.", "structure": {"cell": {"a": 7.361, "b": 12.685, "c": 7.985, "beta": 108.02}, "sites": [["K", "4g", 0, 0.1688, 0], ["U", "2c", 0, 0, 0.5], ["Pu", "4h", 0, 0.333, 0.5], ["Se", "4i", 0.2543, 0, 0.2966], ["Se", "8j", 0.2317, 0.1643, 0.7052]], "relaxed_in": "r²SCAN+rVV10", "starting_structure": "a calculated one from the Alexandria database"}, "values": {"electron_mass_mₑ": 3.0, "electron_masses_by_direction_mₑ": {"along b": 1.8, "along a": 2.3, "normal to the ab plane": "over 50"}, "electron_density_of_states_mass_mₑ": 3.6, "effective_density_of_conduction_states_at_300_K_per_cm3": 1.7e+20, "conduction_bottom_at": "zone-boundary point k = (0, 1, 0.5)", "distance_to_the_next_conduction_band_of_its_spin_eV": 0.04, "distance_to_the_conduction_bottom_of_the_other_spin_eV": 1.05, "hole_mass_mₑ": 1.4, "hole_masses_by_direction_mₑ": {"along b": 0.81, "along a": 1.2, "normal to the ab plane": "over 50"}, "hole_density_of_states_mass_mₑ": 2.3, "effective_density_of_valence_states_at_300_K_per_cm3": 8.9e+19, "valence_top_at": "near k = (0.68, 0, −0.37)", "distance_to_the_next_valence_band_of_its_spin_eV": 0.21, "distance_to_the_valence_top_of_the_other_spin_eV": 1.55}, "ground_state": {"method": "r²SCAN+rVV10", "program": "dft", "energy_above_hull_meV_per_atom": 18, "magnetic_order": "ferromagnetic", "kind_of_order_is_decided_in_this_method": false}, "notes_on_the_results": {"notes": ["Electrons, whose edge lies at the zone-boundary point k = (0, 1, 0.5): 1.84 mₑ along b, 2.26 along a and 120 normal to the ab plane, with a harmonic mean of 3.02. Their density-of-states mass, that of one band with both spins which would hold as many carriers as all their valleys do, is 3.58 mₑ. At the edge's own wavevector, the next band of its spin lies 0.19 eV higher. Among the states within 0.1 eV of the edge, that vertical distance falls to about 0.04 eV. The other spin's edge lies about 1.05 eV higher.", "Holes, whose edge lies at a point near k = (0.68, 0, −0.37): 0.81 mₑ along b, 1.17 along a and 110 normal to the ab plane, with a harmonic mean of 1.43. Their density-of-states mass, that of one band with both spins which would hold as many carriers as all their valleys do, is 2.32 mₑ. At the edge's own wavevector, the next band of its spin lies 0.36 eV lower. Among the states within 0.1 eV of the edge, that vertical distance falls to about 0.21 eV. The other spin's edge lies about 1.55 eV lower.", "HSE06 puts the conduction bottom at zone-boundary point k = (0, 0, 0.5), so the electrons' masses may differ from these.", "HSE06 puts the valence top at Γ, so the holes' masses may differ from these.", "The gap of these bands, 0.34 eV, is well under HSE06's, 1.84, so their edges may be other states than the real ones, or have other shapes.", "The remaining notes are on the crystal's structure and ground state.", "The magnetic order is undecided, since the states that were compared may fill their orbitals differently.", "An earlier run with moments ended about 17 meV per atom below the ground state that is given, in a state of the electrons that the final runs didn't find again. So the crystal's energy is probably too high by about that, and the differences between its magnetic orders are in doubt."]}, "run_times": {"this_property": ["r²SCAN+rVV10 single point with band energies, 6 runs (11 atoms, 108 k-points, spin-polarised): from 2.9 min (bands at 260 k-points) to 7.9 min (bands at 320 k-points) on 16 vCPUs, summing to 36 min.", "BoltzTraP2, band interpolation and Boltzmann transport (11 atoms, 10 bands, 559 irreducible k-points): 8 s on 4 vCPUs (AMD EPYC).", "Together these used 9.6 vCPU-hours."]}}